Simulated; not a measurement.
{"formula": "K6Yb3P5S20", "space_group": "C2/c", "property": "a lanthanide's 4f levels, the gap with them, and whether a valence holds", "method": {"name": "r²SCAN+U on the 4f shell, starting from the crystal as relaxed in r²SCAN+rVV10", "program": "our DFT code", "settings": {"U": 5, "valence": 3}, "run_in": "r²SCAN+U, with Yb³⁺ and U = 5 eV", "in_general": "The crystal is recalculated, unmoved, with U on the 4f electrons, their spins usually parallel, without spin–orbit coupling or multiplets. Gaps are mostly too narrow: at U = 5 eV, EuO gets 0.3 eV in its measured cell, against 0.9 measured (Steeneken, arXiv:1203.6771), and less if relaxed without U. Trivalent ions' 4f levels lie too low against anions' states (empty ones by 1.5–2.5 eV in four oxides), widening Ce³⁺'s gaps. Our DFT code or VASP gives the states and their weights on the 4f shell, and our own scripts steer the shell to its valence and read the levels from those weights.", "caveats": ["This method tends to put a trivalent ion's 4f levels too low against an anion's states. At U = 5 eV, measured gaps put that error at 1.5 to 2.5 eV for the empty levels of four oxides. Filled levels seem at least as far off, and the error may be different beside other anions.", "The U of 5 eV was chosen here among published values, partly by the measured gaps of the lanthanides' sesquioxides, which may have included this crystal."]}, "values": {"band_gap_with_the_4f_electrons_by_r²SCAN+U_in_eV": 0.81, "position_of_the_highest_filled_4f_level_by_r²SCAN+U_in_eV": -5.1, "position_of_the_lowest_empty_4f_level_by_r²SCAN+U_in_eV": 0.9, "whether_the_4f_shell_keeps_its_valence_in_r²SCAN+U": true}, "structure": {"cell": {"a": 26.977, "b": 12.537, "c": 25.183, "beta": 118.15}, "sites": [["K", "8f", 0.03, 0.1791, 0.0207], ["K", "8f", 0.0701, 0.2126, 0.2276], ["K", "8f", 0.0722, 0.1989, 0.7312], ["K", "8f", 0.1665, 0.3268, 0.5779], ["K", "8f", 0.1778, 0.4066, 0.3623], ["K", "8f", 0.2152, 0.2949, 0.0743], ["Yb", "8f", 0.0138, 0.486, 0.877], ["Yb", "8f", 0.1286, 0.0084, 0.442], ["Yb", "8f", 0.2334, 0.0387, 0.2454], ["P", "8f", 0.0692, 0.2647, 0.4103], ["P", "8f", 0.0856, 0.2607, 0.9074], ["P", "8f", 0.1263, 0.4505, 0.6915], ["P", "8f", 0.169, -0.0039, 0.5977], ["P", "8f", 0.1808, 0.0311, 0.3414], ["S", "8f", 0.0247, 0.1262, 0.3909], ["S", "8f", 0.0364, 0.1318, 0.8993], ["S", "8f", 0.0453, 0.3602, 0.4612], ["S", "8f", 0.0511, 0.3498, 0.3333], ["S", "8f", 0.0541, 0.3441, 0.8277], ["S", "8f", 0.0684, 0.3597, 0.6229], ["S", "8f", 0.0816, 0.4576, 0.2212], ["S", "8f", 0.0866, 0.3658, 0.9709], ["S", "8f", 0.0945, 0.0485, 0.5313], ["S", "8f", 0.0983, 0.0292, 0.3208], ["S", "8f", 0.1524, 0.2294, 0.4531], ["S", "8f", 0.1627, 0.2023, 0.9309], ["S", "8f", 0.1592, 0.1351, 0.1413], ["S", "8f", 0.1719, 0.4591, 0.163], ["S", "8f", 0.1822, 0.3602, 0.7616], ["S", "8f", 0.1937, 0.0968, 0.7986], ["S", "8f", 0.2007, 0.1679, 0.309], ["S", "8f", 0.2099, 0.1115, 0.661], ["S", "8f", 0.2153, 0.0422, 0.0555], ["S", "8f", 0.2303, 0.0258, 0.4321]], "relaxed_in": "r²SCAN+rVV10", "starting_structure": "a measured one from the Crystallography Open Database"}, "notes_on_the_results": {"notes": ["4f levels: our DFT code calculated the crystal again in r²SCAN+U, with U − J = 5 eV on Yb's 4f electrons, which are in the valence, without spin–orbit coupling and without moving an atom. It started Yb as Yb³⁺, 4f¹³, with all 4f spins parallel. Its U acts on the neutral atom's orbitals, made orthogonal to their neighbours'.", "The shell keeps that count. Its empty orbitals take 0.05 electrons more, by mixing with the neighbours' states.", "The highest filled 4f level is centred 5.1 eV below the top of the filled states that are less than half 4f, and the lowest empty one 0.9 eV above that top. This method tends to put a trivalent ion's 4f levels too low against an anion's states. At U = 5 eV, measured gaps put that error at 1.5 to 2.5 eV for the empty levels of four oxides. Filled levels seem at least as far off, and the error may be different beside other anions.", "Band gap with the 4f electrons: 0.81 eV, from states that are 0% 4f to states that are 95% 4f. Between the states that are less than half 4f, it is about 2.9 eV.", "The spin moment on Yb, by Hirshfeld's partition, is 0.98 μB, and the net spin moment 3.00 μB per formula unit. By Hund's rules the free ion has an orbital moment too, which is left out here, and which adds to the spin, for J = 7/2 and gJ = 4.00 μB.", "Which orbitals start filled was chosen by a search in PBEsol+U, which doesn't prove that no filling is lower.", "That search and a first r²SCAN+U run were in our DFT code. The final run began from the first one's filling, and was free to descend from it to a nearby lower state.", "Our comparisons with measurement were made on an earlier build, with other PAW data, and haven't been repeated on this one."]}, "run_times": {"this_calculation": ["Our DFT code, r²SCAN+U ground state and band edges, after a search of 4f occupations in PBEsol+U (136 atoms, 3 k-points, spin-polarised): 2.2 h on 32 vCPUs (Intel Xeon).", "Our DFT code, r²SCAN+U ground state and band edges, from the first run's 4f occupations (136 atoms, 3 k-points, spin-polarised): 2.0 min on 16 vCPUs (Intel Xeon).", "Together these used 70 vCPU-hours."]}}